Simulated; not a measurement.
{"material": "amorphous Ti₀.₆Ge₀.₄O₂ on GaN", "family": "amorphous insulators on GaN and silicon carbide", "design": {"channel": "GaN", "host": "Ti", "guest": "Ge", "share": 0.4, "nitrogen": 0}, "what": "one periodic stack of amorphous Ti₀.₆Ge₀.₄O₂ and GaN(0001), with two interfaces", "formula": "Ga120Ti23Ge15H18N120O85", "method": "Quenched from the melt with the learned potential PET-MAD, and partly relaxed in r²SCAN with the channel's inner planes held. The barriers use this stack's line-up, HSE06 edges for the channel, and dielectric-dependent PBE0 edges for the vibrating glass. The channel is two mirrored halves, whose backs are capped with hydrogen and face each other across a gap.", "check_against_measurements": {"summary": "Barriers for holes were compared with 18 photoemission values from three groups, mostly of simple oxides on GaN. A change of insulator within one group's values was 0.63 eV off, against 1.03 eV for predicting no change, but among the metal oxides alone it was hardly better than predicting no change. Barriers for electrons failed the same check (1.6 eV off, no better than no change), and oxynitrides, the interface's own dipole and the other properties are unchecked.", "properties": {"barrier for holes": {"bar": "missed, with an error in a change of 0.63 eV, where 0.5 was allowed and predicting no change gives 1.03", "least_change_taken_as_resolved": "0.65 eV"}}, "failed": {"barrier for electrons": "an error in a change of 1.63 eV, against a bar of 0.50 and 1.60 for predicting no change"}}, "known_limit": "Against 12 measured cases on GaN and SiC, ten of this method's conduction edges were within about 0.8 eV, as often high as low. MgO's was about 3 eV too low, and that of an oxide of Al and Ti 1.5 eV too high. So a change in the barrier for electrons between insulators was no better than predicting none.", "caveats": ["By our own rule, a cell is partly crystallised if its cations' strongest Bragg peak is over half a perfect crystal's. Glassy ones have 0.15 to 0.4 of it, and some lie between.", "The hybrid's gaps of these glasses can miss those of real films by about 2 eV either way. Silica's is 9.9 eV against a measured 8.9 (Afanas'ev and Stesmans, 2000), and MgO's barriers on GaN are 2.3 eV for holes and 0.1 for electrons, against a measured 1.2 and 2.8 (Supardan and colleagues, 2019)."], "against_photoemission": "This very pair wasn't compared. In the check's TiO₂ on GaN, the insulator's conduction edge over the channel's valence edge is 0.53 eV above one group's measured value, and the barrier for holes is 0.34 eV above one group's measured value. This design may miss by another amount.", "quench_ps": 13.8, "partly_crystallised": false, "strongest_bragg_peak_of_the_cations": 0.199, "barriers_ev": {"electrons": 1.13, "holes": 1.639}, "r2scan_gap_at_one_k_point_ev": 2.358, "largest_force_left_ev_angstrom": 0.642, "structure_from_learned_potential": {"lattice_angstrom": [[9.567, 5.524, 0.0], [-9.567, 5.524, 0.0], [0.0, 0.0, 46.752]], "sites_fractional": [["Ga", 0.9984, 0.4997, 0.5987], ["Ga", 0.1655, 0.8357, 0.5986], ["Ga", 0.9938, 0.9965, 0.5998], ["Ga", 0.1746, 0.3382, 0.6021], ["Ga", 0.3296, 0.6684, 0.6001], ["Ga", 0.3285, 0.1657, 0.5987], ["Ga", 0.5029, 0.5128, 0.6003], ["Ga", 0.6632, 0.8393, 0.5999], ["Ga", 0.4954, 0.0022, 0.5969], ["Ga", 0.6645, 0.3331, 0.6006], ["Ga", 0.8375, 0.6669, 0.6013], ["Ga", 0.8286, 0.1663, 0.6017], ["N", 0.1635, 0.6663, 0.5852], ["N", 0.3294, 0.0011, 0.5845], ["N", 0.161, 0.1657, 0.587], ["N", 0.334, 0.5045, 0.5859], ["N", 0.4948, 0.8335, 0.5854], ["N", 0.4991, 0.3399, 0.588], ["N", 0.6732, 0.6747, 0.5874], ["N", 0.8302, 0.003, 0.5864], ["N", 0.6662, 0.1705, 0.5856], ["N", 0.8299, 0.4983, 0.5864], ["N", 0.998, 0.8327, 0.5856], ["N", 0.001, 0.3313, 0.5886], ["Ga", 0.1668, 0.6668, 0.5442], ["Ga", 0.3324, 0.9997, 0.5436], ["Ga", 0.1654, 0.1665, 0.545], ["Ga", 0.333, 0.5005, 0.5447], ["Ga", 0.499, 0.8326, 0.5442], ["Ga", 0.5004, 0.3347, 0.5452], ["Ga", 0.6682, 0.668, 0.5452], ["Ga", 0.8328, 0.0006, 0.5448], ["Ga", 0.6676, 0.1678, 0.5444], ["Ga", 0.8328, 0.5, 0.5447], ["Ga", 0.9995, 0.833, 0.5445], ["Ga", 0.0004, 0.3324, 0.5456], ["N", 0.0, 0.5, 0.5309], ["N", 0.1667, 0.8333, 0.5309], ["N", 0.0, 0.0, 0.5309], ["N", 0.1667, 0.3333, 0.5309], ["N", 0.3333, 0.6667, 0.5309], ["N", 0.3333, 0.1667, 0.5309], ["N", 0.5, 0.5, 0.5309], ["N", 0.6667, 0.8333, 0.5309], ["N", 0.5, 0.0, 0.5309], ["N", 0.6667, 0.3333, 0.5309], ["N", 0.8333, 0.6667, 0.5309], ["N", 0.8333, 0.1667, 0.5309], ["Ga", 0.0, 0.5, 0.489], ["Ga", 0.1667, 0.8333, 0.489], ["Ga", 0.0, 0.0, 0.489], ["Ga", 0.1667, 0.3333, 0.489], ["Ga", 0.3333, 0.6667, 0.489], ["Ga", 0.3333, 0.1667, 0.489], ["Ga", 0.5, 0.5, 0.489], ["Ga", 0.6667, 0.8333, 0.489], ["Ga", 0.5, 0.0, 0.489], ["Ga", 0.6667, 0.3333, 0.489], ["Ga", 0.8333, 0.6667, 0.489], ["Ga", 0.8333, 0.1667, 0.489], ["N", 0.1667, 0.6667, 0.4753], ["N", 0.3333, 1.0, 0.4753], ["N", 0.1667, 0.1667, 0.4753], ["N", 0.3333, 0.5, 0.4753], ["N", 0.5, 0.8333, 0.4753], ["N", 0.5, 0.3333, 0.4753], ["N", 0.6667, 0.6667, 0.4753], ["N", 0.8333, 1.0, 0.4753], ["N", 0.6667, 0.1667, 0.4753], ["N", 0.8333, 0.5, 0.4753], ["N", 0.0, 0.8333, 0.4753], ["N", 1.0, 0.3333, 0.4753], ["Ga", 0.1667, 0.6667, 0.4335], ["Ga", 0.3333, 1.0, 0.4335], ["Ga", 0.1667, 0.1667, 0.4335], ["Ga", 0.3333, 0.5, 0.4335], ["Ga", 0.5, 0.8333, 0.4335], ["Ga", 0.5, 0.3333, 0.4335], ["Ga", 0.6667, 0.6667, 0.4335], ["Ga", 0.8333, 1.0, 0.4335], ["Ga", 0.6667, 0.1667, 0.4335], ["Ga", 0.8333, 0.5, 0.4335], ["Ga", 0.0, 0.8333, 0.4335], ["Ga", 1.0, 0.3333, 0.4335], ["N", 0.0, 0.5, 0.4198], ["N", 0.1667, 0.8333, 0.4198], ["N", 0.0, 0.0, 0.4198], ["N", 0.1667, 0.3333, 0.4198], ["N", 0.3333, 0.6667, 0.4198], ["N", 0.3333, 0.1667, 0.4198], ["N", 0.5, 0.5, 0.4198], ["N", 0.6667, 0.8333, 0.4198], ["N", 0.5, 0.0, 0.4198], ["N", 0.6667, 0.3333, 0.4198], ["N", 0.8333, 0.6667, 0.4198], ["N", 0.8333, 0.1667, 0.4198], ["Ga", 0.0, 0.5, 0.3779], ["Ga", 0.1667, 0.8333, 0.3779], ["Ga", 0.0, 0.0, 0.3779], ["Ga", 0.1667, 0.3333, 0.3779], ["Ga", 0.3333, 0.6667, 0.3779], ["Ga", 0.3333, 0.1667, 0.3779], ["Ga", 0.5, 0.5, 0.3779], ["Ga", 0.6667, 0.8333, 0.3779], ["Ga", 0.5, 0.0, 0.3779], ["Ga", 0.6667, 0.3333, 0.3779], ["Ga", 0.8333, 0.6667, 0.3779], ["Ga", 0.8333, 0.1667, 0.3779], ["N", 0.1667, 0.6667, 0.3642], ["N", 0.3333, 1.0, 0.3642], ["N", 0.1667, 0.1667, 0.3642], ["N", 0.3333, 0.5, 0.3642], ["N", 0.5, 0.8333, 0.3642], ["N", 0.5, 0.3333, 0.3642], ["N", 0.6667, 0.6667, 0.3642], ["N", 0.8333, 1.0, 0.3642], ["N", 0.6667, 0.1667, 0.3642], ["N", 0.8333, 0.5, 0.3642], ["N", 0.0, 0.8333, 0.3642], ["N", 1.0, 0.3333, 0.3642], ["H", 0.3333, 1.0, 0.3424], ["H", 0.1667, 0.1667, 0.3424], ["H", 0.3333, 0.5, 0.3424], ["H", 0.5, 0.8333, 0.3424], ["H", 0.6667, 0.6667, 0.3424], ["H", 0.6667, 0.1667, 0.3424], ["H", 0.8333, 0.5, 0.3424], ["H", 0.0, 0.8333, 0.3424], ["H", 1.0, 0.3333, 0.3424], ["Ga", 0.9981, 0.5035, 0.0012], ["Ga", 0.1701, 0.8325, 0.001], ["Ga", 0.0029, 0.9966, 0.0004], ["Ga", 0.1732, 0.332, 0.0001], ["Ga", 0.3264, 0.6642, 0.9996], ["Ga", 0.3315, 0.1627, 0.9998], ["Ga", 0.4977, 0.5009, 0.0029], ["Ga", 0.6653, 0.8343, 0.0022], ["Ga", 0.5063, 0.0016, 0.0001], ["Ga", 0.6649, 0.3321, 0.9989], ["Ga", 0.8317, 0.6639, 0.9997], ["Ga", 0.8399, 0.1637, 0.9983], ["N", 0.165, 0.6663, 0.0154], ["N", 0.3388, 0.0001, 0.0139], ["N", 0.1671, 0.1633, 0.0146], ["N", 0.3317, 0.5017, 0.0144], ["N", 0.4955, 0.8297, 0.0137], ["N", 0.4971, 0.3318, 0.0132], ["N", 0.6659, 0.6669, 0.0147], ["N", 0.8359, 0.9987, 0.014], ["N", 0.6751, 0.17, 0.013], ["N", 0.8276, 0.4968, 0.014], ["N", 0.0002, 0.829, 0.0134], ["N", 0.0034, 0.3342, 0.0114], ["Ga", 0.1668, 0.6669, 0.0562], ["Ga", 0.3343, 1.0, 0.0555], ["Ga", 0.167, 0.1662, 0.0558], ["Ga", 0.3326, 0.5006, 0.0559], ["Ga", 0.4986, 0.8325, 0.0555], ["Ga", 0.4997, 0.3325, 0.0554], ["Ga", 0.6672, 0.6669, 0.056], ["Ga", 0.8342, 0.0005, 0.0556], ["Ga", 0.6684, 0.1676, 0.0549], ["Ga", 0.8321, 0.4995, 0.0554], ["Ga", 1.0, 0.8325, 0.0553], ["Ga", 0.0003, 0.3333, 0.0547], ["N", 0.0, 0.5, 0.0692], ["N", 0.1667, 0.8333, 0.0692], ["N", 0.0, 0.0, 0.0692], ["N", 0.1667, 0.3333, 0.0692], ["N", 0.3333, 0.6667, 0.0692], ["N", 0.3333, 0.1667, 0.0692], ["N", 0.5, 0.5, 0.0692], ["N", 0.6667, 0.8333, 0.0692], ["N", 0.5, 0.0, 0.0692], ["N", 0.6667, 0.3333, 0.0692], ["N", 0.8333, 0.6667, 0.0692], ["N", 0.8333, 0.1667, 0.0692], ["Ga", 0.0, 0.5, 0.1111], ["Ga", 0.1667, 0.8333, 0.1111], ["Ga", 0.0, 0.0, 0.1111], ["Ga", 0.1667, 0.3333, 0.1111], ["Ga", 0.3333, 0.6667, 0.1111], ["Ga", 0.3333, 0.1667, 0.1111], ["Ga", 0.5, 0.5, 0.1111], ["Ga", 0.6667, 0.8333, 0.1111], ["Ga", 0.5, 0.0, 0.1111], ["Ga", 0.6667, 0.3333, 0.1111], ["Ga", 0.8333, 0.6667, 0.1111], ["Ga", 0.8333, 0.1667, 0.1111], ["N", 0.1667, 0.6667, 0.1248], ["N", 0.3333, 1.0, 0.1248], ["N", 0.1667, 0.1667, 0.1248], ["N", 0.3333, 0.5, 0.1248], ["N", 0.5, 0.8333, 0.1248], ["N", 0.5, 0.3333, 0.1248], ["N", 0.6667, 0.6667, 0.1248], ["N", 0.8333, 1.0, 0.1248], ["N", 0.6667, 0.1667, 0.1248], ["N", 0.8333, 0.5, 0.1248], ["N", 0.0, 0.8333, 0.1248], ["N", 1.0, 0.3333, 0.1248], ["Ga", 0.1667, 0.6667, 0.1667], ["Ga", 0.3333, 1.0, 0.1667], ["Ga", 0.1667, 0.1667, 0.1667], ["Ga", 0.3333, 0.5, 0.1667], ["Ga", 0.5, 0.8333, 0.1667], ["Ga", 0.5, 0.3333, 0.1667], ["Ga", 0.6667, 0.6667, 0.1667], ["Ga", 0.8333, 1.0, 0.1667], ["Ga", 0.6667, 0.1667, 0.1667], ["Ga", 0.8333, 0.5, 0.1667], ["Ga", 0.0, 0.8333, 0.1667], ["Ga", 1.0, 0.3333, 0.1667], ["N", 0.0, 0.5, 0.1803], ["N", 0.1667, 0.8333, 0.1803], ["N", 0.0, 0.0, 0.1803], ["N", 0.1667, 0.3333, 0.1803], ["N", 0.3333, 0.6667, 0.1803], ["N", 0.3333, 0.1667, 0.1803], ["N", 0.5, 0.5, 0.1803], ["N", 0.6667, 0.8333, 0.1803], ["N", 0.5, 0.0, 0.1803], ["N", 0.6667, 0.3333, 0.1803], ["N", 0.8333, 0.6667, 0.1803], ["N", 0.8333, 0.1667, 0.1803], ["Ga", 0.0, 0.5, 0.2222], ["Ga", 0.1667, 0.8333, 0.2222], ["Ga", 0.0, 0.0, 0.2222], ["Ga", 0.1667, 0.3333, 0.2222], ["Ga", 0.3333, 0.6667, 0.2222], ["Ga", 0.3333, 0.1667, 0.2222], ["Ga", 0.5, 0.5, 0.2222], ["Ga", 0.6667, 0.8333, 0.2222], ["Ga", 0.5, 0.0, 0.2222], ["Ga", 0.6667, 0.3333, 0.2222], ["Ga", 0.8333, 0.6667, 0.2222], ["Ga", 0.8333, 0.1667, 0.2222], ["N", 0.1667, 0.6667, 0.2359], ["N", 0.3333, 1.0, 0.2359], ["N", 0.1667, 0.1667, 0.2359], ["N", 0.3333, 0.5, 0.2359], ["N", 0.5, 0.8333, 0.2359], ["N", 0.5, 0.3333, 0.2359], ["N", 0.6667, 0.6667, 0.2359], ["N", 0.8333, 1.0, 0.2359], ["N", 0.6667, 0.1667, 0.2359], ["N", 0.8333, 0.5, 0.2359], ["N", 0.0, 0.8333, 0.2359], ["N", 1.0, 0.3333, 0.2359], ["H", 0.3333, 1.0, 0.2577], ["H", 0.1667, 0.1667, 0.2577], ["H", 0.3333, 0.5, 0.2577], ["H", 0.5, 0.8333, 0.2577], ["H", 0.6667, 0.6667, 0.2577], ["H", 0.6667, 0.1667, 0.2577], ["H", 0.8333, 0.5, 0.2577], ["H", 0.0, 0.8333, 0.2577], ["H", 1.0, 0.3333, 0.2577], ["O", 0.8709, 0.4926, 0.8017], ["O", 0.1091, 0.6579, 0.6873], ["O", 0.7238, 0.1681, 0.9149], ["O", 0.5818, 0.6621, 0.8021], ["O", 0.4378, 0.3385, 0.9217], ["O", 0.3779, 0.8619, 0.8638], ["Ge", 0.8873, 0.0521, 0.7345], ["O", 0.5611, 0.8919, 0.9095], ["O", 0.4308, 0.3412, 0.7875], ["O", 0.2721, 0.6404, 0.9614], ["Ge", 0.3479, 0.4098, 0.9388], ["O", 0.1022, 0.4095, 0.8091], ["Ti", 0.1892, 0.1729, 0.7074], ["O", 0.0926, 0.2297, 0.9105], ["O", 0.696, 0.3751, 0.9008], ["Ge", 0.5563, 0.8757, 0.7238], ["Ge", 0.1534, 0.6724, 0.6511], ["O", 0.494, 0.0293, 0.6356], ["Ge", 0.6579, 0.6771, 0.9489], ["Ti", 0.5589, 0.2718, 0.9261], ["Ti", 0.9882, 0.0881, 0.935], ["O", 0.883, 0.3686, 0.6871], ["O", 0.8908, 0.7779, 0.8866], ["O", 0.1469, 0.4652, 0.7241], ["O", 0.8269, 0.9602, 0.9138], ["O", 0.7843, 0.1407, 0.6403], ["O", 0.9964, 0.0867, 0.7047], ["O", 0.3029, 0.9009, 0.7154], ["O", 0.8415, 0.4465, 0.7399], ["Ti", 0.4644, 0.2059, 0.6619], ["O", 0.8711, 0.1289, 0.9586], ["O", 0.6631, 0.7963, 0.8601], ["O", 0.4801, 0.372, 0.6682], ["O", 0.8876, 0.4649, 0.8583], ["O", 0.415, 0.7182, 0.7327], ["O", 0.425, 0.5962, 0.685], ["Ti", 0.8429, 0.3383, 0.8946], ["O", 0.2216, 0.2012, 0.7446], ["Ge", 0.5763, 0.1515, 0.8282], ["Ge", 0.1243, 0.7985, 0.7086], ["O", 0.1932, 0.835, 0.9613], ["O", 0.3289, 0.1437, 0.6372], ["O", 0.4929, 0.5351, 0.9624], ["Ge", 0.7779, 0.4777, 0.8322], ["O", 0.6698, 0.3314, 0.6416], ["Ti", 0.669, 0.4493, 0.7291], ["O", 0.1668, 0.6441, 0.828], ["O", 0.5672, 0.0139, 0.9628], ["O", 0.1505, 0.7694, 0.9098], ["Ti", 0.9264, 0.6086, 0.7687], ["Ti", 0.5157, 0.5205, 0.7742], ["O", 0.0341, 0.0016, 0.9615], ["Ge", 0.2995, 0.1793, 0.7755], ["O", 0.0496, 0.88, 0.6889], ["Ti", 0.4536, 0.9836, 0.7809], ["O", 0.4992, 0.4995, 0.7346], ["O", 0.795, 0.6605, 0.9611], ["Ge", 0.1309, 0.3946, 0.8974], ["O", 0.6135, 0.3229, 0.8303], ["Ge", 0.4392, 0.0844, 0.7195], ["O", 0.9438, 0.9426, 0.6371], ["O", 0.618, 0.859, 0.6378], ["Ti", 0.3338, 0.5288, 0.727], ["Ti", 0.8213, 0.4611, 0.6637], ["O", 0.7334, 0.7616, 0.6783], ["Ge", 0.7079, 0.7371, 0.8287], ["Ti", 0.2548, 0.9872, 0.9363], ["Ti", 0.9953, 0.9354, 0.7935], ["O", 0.7106, 0.553, 0.7639], ["Ti", 0.075, 0.8476, 0.8871], ["O", 0.4261, 0.0647, 0.9129], ["O", 0.2149, 0.309, 0.963], ["O", 0.2236, 0.3502, 0.6399], ["O", 0.5024, 0.5766, 0.6378], ["O", 0.0901, 0.5823, 0.7687], ["O", 0.6262, 0.095, 0.7974], ["O", 0.9986, 0.5167, 0.6387], ["O", 0.1349, 0.0028, 0.9102], ["O", 0.6385, 0.3205, 0.96], ["O", 0.2646, 0.3518, 0.6963], ["Ge", 0.5723, 0.7288, 0.6649], ["O", 0.3624, 0.0696, 0.7614], ["O", 0.7179, 0.9056, 0.735], ["O", 0.0237, 0.4593, 0.9144], ["O", 0.3481, 0.8068, 0.7933], ["O", 0.6648, 0.8306, 0.962], ["O", 0.201, 0.4812, 0.8649], ["O", 0.9544, 0.9969, 0.7618], ["O", 0.5335, 0.0066, 0.7411], ["O", 0.1522, 0.8184, 0.6375], ["O", 0.3958, 0.0344, 0.8185], ["O", 0.1736, 0.0833, 0.8008], ["Ti", 0.0558, 0.4523, 0.8424], ["O", 0.3358, 0.5272, 0.7698], ["Ti", 0.6844, 0.0108, 0.9377], ["O", 0.9535, 0.295, 0.8716], ["Ti", 0.6237, 0.0333, 0.6583], ["O", 0.2953, 0.4965, 0.9159], ["O", 0.8555, 0.8929, 0.8187], ["O", 0.3344, 0.1252, 0.961], ["O", 0.7478, 0.5096, 0.6929], ["O", 0.7426, 0.6082, 0.8412], ["Ti", 0.9047, 0.8124, 0.6629], ["Ge", 0.7504, 0.8058, 0.8918], ["Ge", 0.3653, 0.4386, 0.6629], ["O", 0.1398, 0.8683, 0.8501], ["O", 0.551, 0.1154, 0.6868], ["O", 0.5532, 0.2672, 0.7305], ["O", 0.6256, 0.1152, 0.8609], ["O", 0.9889, 0.772, 0.7901], ["O", 0.9912, 0.5566, 0.9642], ["Ti", 0.9519, 0.3821, 0.723], ["O", 0.0116, 0.7255, 0.7369], ["O", 0.332, 0.1339, 0.6963], ["Ti", 0.1349, 0.6414, 0.9414], ["O", 0.8816, 0.2069, 0.7378], ["Ti", 0.2698, 0.8382, 0.8336], ["Ti", 0.2137, 0.5812, 0.7905], ["Ti", 0.508, 0.9886, 0.8881], ["O", 0.6298, 0.6656, 0.9126], ["O", 0.8491, 0.6462, 0.6414], ["O", 0.2991, 0.6657, 0.6393], ["O", 0.5664, 0.8782, 0.6862]]}, "structure_after_r2scan": {"lattice_angstrom": [[9.567, 5.524, 0.0], [-9.567, 5.524, 0.0], [0.0, 0.0, 46.752]], "sites_fractional": [["Ga", 0.9996, 0.5005, 0.5988], ["Ga", 0.167, 0.8357, 0.5988], ["Ga", 0.9943, 0.9963, 0.6], ["Ga", 0.1758, 0.3384, 0.6025], ["Ga", 0.3308, 0.6685, 0.5999], ["Ga", 0.3297, 0.1659, 0.599], ["Ga", 0.5034, 0.5128, 0.6002], ["Ga", 0.6641, 0.8392, 0.5995], ["Ga", 0.4965, 0.0023, 0.5969], ["Ga", 0.665, 0.3331, 0.6006], ["Ga", 0.8382, 0.6672, 0.6011], ["Ga", 0.8297, 0.1665, 0.6016], ["N", 0.1645, 0.6665, 0.5852], ["N", 0.3305, 0.0017, 0.5846], ["N", 0.1621, 0.1659, 0.5873], ["N", 0.3348, 0.5044, 0.5859], ["N", 0.4958, 0.8338, 0.5853], ["N", 0.4999, 0.3399, 0.5879], ["N", 0.6738, 0.6747, 0.5873], ["N", 0.8312, 0.0033, 0.5863], ["N", 0.6672, 0.1708, 0.5856], ["N", 0.8309, 0.4984, 0.5865], ["N", 0.9992, 0.8329, 0.5858], ["N", 0.0025, 0.3322, 0.5887], ["Ga", 0.1668, 0.6668, 0.5442], ["Ga", 0.3325, 0.9998, 0.5437], ["Ga", 0.1655, 0.1666, 0.5452], ["Ga", 0.3331, 0.5004, 0.5447], ["Ga", 0.499, 0.8327, 0.5441], ["Ga", 0.5005, 0.3347, 0.5453], ["Ga", 0.6683, 0.6681, 0.5451], ["Ga", 0.8331, 0.0007, 0.5448], ["Ga", 0.6676, 0.1678, 0.5444], ["Ga", 0.8328, 0.4999, 0.5447], ["Ga", 0.9997, 0.8331, 0.5446], ["Ga", 0.0007, 0.3325, 0.5457], ["N", 0.0, 0.5, 0.5309], ["N", 0.1667, 0.8333, 0.5309], ["N", 0.0, 0.0, 0.5309], ["N", 0.1667, 0.3333, 0.5309], ["N", 0.3333, 0.6667, 0.5309], ["N", 0.3333, 0.1667, 0.5309], ["N", 0.5, 0.5, 0.5309], ["N", 0.6667, 0.8333, 0.5309], ["N", 0.5, 0.0, 0.5309], ["N", 0.6667, 0.3333, 0.5309], ["N", 0.8333, 0.6667, 0.5309], ["N", 0.8333, 0.1667, 0.5309], ["Ga", 0.0, 0.5, 0.489], ["Ga", 0.1667, 0.8333, 0.489], ["Ga", 0.0, 0.0, 0.489], ["Ga", 0.1667, 0.3333, 0.489], ["Ga", 0.3333, 0.6667, 0.489], ["Ga", 0.3333, 0.1667, 0.489], ["Ga", 0.5, 0.5, 0.489], ["Ga", 0.6667, 0.8333, 0.489], ["Ga", 0.5, 0.0, 0.489], ["Ga", 0.6667, 0.3333, 0.489], ["Ga", 0.8333, 0.6667, 0.489], ["Ga", 0.8333, 0.1667, 0.489], ["N", 0.1667, 0.6667, 0.4753], ["N", 0.3333, 1.0, 0.4753], ["N", 0.1667, 0.1667, 0.4753], ["N", 0.3333, 0.5, 0.4753], ["N", 0.5, 0.8333, 0.4753], ["N", 0.5, 0.3333, 0.4753], ["N", 0.6667, 0.6667, 0.4753], ["N", 0.8333, 1.0, 0.4753], ["N", 0.6667, 0.1667, 0.4753], ["N", 0.8333, 0.5, 0.4753], ["N", 0.0, 0.8333, 0.4753], ["N", 1.0, 0.3333, 0.4753], ["Ga", 0.1667, 0.6667, 0.4335], ["Ga", 0.3333, 1.0, 0.4335], ["Ga", 0.1667, 0.1667, 0.4335], ["Ga", 0.3333, 0.5, 0.4335], ["Ga", 0.5, 0.8333, 0.4335], ["Ga", 0.5, 0.3333, 0.4335], ["Ga", 0.6667, 0.6667, 0.4335], ["Ga", 0.8333, 1.0, 0.4335], ["Ga", 0.6667, 0.1667, 0.4335], ["Ga", 0.8333, 0.5, 0.4335], ["Ga", 0.0, 0.8333, 0.4335], ["Ga", 1.0, 0.3333, 0.4335], ["N", 0.0, 0.5, 0.4198], ["N", 0.1667, 0.8333, 0.4198], ["N", 0.0, 0.0, 0.4198], ["N", 0.1667, 0.3333, 0.4198], ["N", 0.3333, 0.6667, 0.4198], ["N", 0.3333, 0.1667, 0.4198], ["N", 0.5, 0.5, 0.4198], ["N", 0.6667, 0.8333, 0.4198], ["N", 0.5, 0.0, 0.4198], ["N", 0.6667, 0.3333, 0.4198], ["N", 0.8333, 0.6667, 0.4198], ["N", 0.8333, 0.1667, 0.4198], ["Ga", 0.0, 0.5, 0.3779], ["Ga", 0.1667, 0.8333, 0.3779], ["Ga", 0.0, 0.0, 0.3779], ["Ga", 0.1667, 0.3333, 0.3779], ["Ga", 0.3333, 0.6667, 0.3779], ["Ga", 0.3333, 0.1667, 0.3779], ["Ga", 0.5, 0.5, 0.3779], ["Ga", 0.6667, 0.8333, 0.3779], ["Ga", 0.5, 0.0, 0.3779], ["Ga", 0.6667, 0.3333, 0.3779], ["Ga", 0.8333, 0.6667, 0.3779], ["Ga", 0.8333, 0.1667, 0.3779], ["N", 0.1667, 0.6667, 0.3642], ["N", 0.3333, 1.0, 0.3642], ["N", 0.1667, 0.1667, 0.3642], ["N", 0.3333, 0.5, 0.3642], ["N", 0.5, 0.8333, 0.3642], ["N", 0.5, 0.3333, 0.3642], ["N", 0.6667, 0.6667, 0.3642], ["N", 0.8333, 1.0, 0.3642], ["N", 0.6667, 0.1667, 0.3642], ["N", 0.8333, 0.5, 0.3642], ["N", 0.0, 0.8333, 0.3642], ["N", 1.0, 0.3333, 0.3642], ["H", 0.3333, 1.0, 0.3424], ["H", 0.1667, 0.1667, 0.3424], ["H", 0.3333, 0.5, 0.3424], ["H", 0.5, 0.8333, 0.3424], ["H", 0.6667, 0.6667, 0.3424], ["H", 0.6667, 0.1667, 0.3424], ["H", 0.8333, 0.5, 0.3424], ["H", 0.0, 0.8333, 0.3424], ["H", 1.0, 0.3333, 0.3424], ["Ga", 0.0021, 0.5007, 0.9996], ["Ga", 0.1718, 0.8328, 0.0005], ["Ga", 0.0039, 0.9968, 0.0004], ["Ga", 0.1718, 0.331, 0.0005], ["Ga", 0.3281, 0.6643, 0.9989], ["Ga", 0.3342, 0.164, 0.9998], ["Ga", 0.4962, 0.499, 0.003], ["Ga", 0.665, 0.8321, 0.0031], ["Ga", 0.5054, 0.0003, 0.0007], ["Ga", 0.6665, 0.3326, 0.9984], ["Ga", 0.8326, 0.664, 0.0001], ["Ga", 0.8384, 0.1631, 0.9986], ["N", 0.1656, 0.6655, 0.0146], ["N", 0.3395, 0.0015, 0.0142], ["N", 0.1688, 0.1632, 0.0145], ["N", 0.3313, 0.5006, 0.0146], ["N", 0.4962, 0.8291, 0.0141], ["N", 0.4995, 0.3327, 0.0134], ["N", 0.6656, 0.6647, 0.0148], ["N", 0.836, 0.9976, 0.014], ["N", 0.6745, 0.1698, 0.013], ["N", 0.8328, 0.4974, 0.013], ["N", 0.0014, 0.8294, 0.0134], ["N", 0.0027, 0.3313, 0.0122], ["Ga", 0.1666, 0.6666, 0.0556], ["Ga", 0.3341, 0.0002, 0.0556], ["Ga", 0.1672, 0.1662, 0.0557], ["Ga", 0.3325, 0.5006, 0.0559], ["Ga", 0.4983, 0.8323, 0.0557], ["Ga", 0.4999, 0.3325, 0.0554], ["Ga", 0.667, 0.6665, 0.0562], ["Ga", 0.8344, 0.0006, 0.0557], ["Ga", 0.6683, 0.1677, 0.055], ["Ga", 0.8331, 0.4993, 0.055], ["Ga", 0.0004, 0.8328, 0.0553], ["Ga", 0.0002, 0.3332, 0.0548], ["N", 0.0, 0.5, 0.0692], ["N", 0.1667, 0.8333, 0.0692], ["N", 0.0, 0.0, 0.0692], ["N", 0.1667, 0.3333, 0.0692], ["N", 0.3333, 0.6667, 0.0692], ["N", 0.3333, 0.1667, 0.0692], ["N", 0.5, 0.5, 0.0692], ["N", 0.6667, 0.8333, 0.0692], ["N", 0.5, 0.0, 0.0692], ["N", 0.6667, 0.3333, 0.0692], ["N", 0.8333, 0.6667, 0.0692], ["N", 0.8333, 0.1667, 0.0692], ["Ga", 0.0, 0.5, 0.1111], ["Ga", 0.1667, 0.8333, 0.1111], ["Ga", 0.0, 0.0, 0.1111], ["Ga", 0.1667, 0.3333, 0.1111], ["Ga", 0.3333, 0.6667, 0.1111], ["Ga", 0.3333, 0.1667, 0.1111], ["Ga", 0.5, 0.5, 0.1111], ["Ga", 0.6667, 0.8333, 0.1111], ["Ga", 0.5, 0.0, 0.1111], ["Ga", 0.6667, 0.3333, 0.1111], ["Ga", 0.8333, 0.6667, 0.1111], ["Ga", 0.8333, 0.1667, 0.1111], ["N", 0.1667, 0.6667, 0.1248], ["N", 0.3333, 1.0, 0.1248], ["N", 0.1667, 0.1667, 0.1248], ["N", 0.3333, 0.5, 0.1248], ["N", 0.5, 0.8333, 0.1248], ["N", 0.5, 0.3333, 0.1248], ["N", 0.6667, 0.6667, 0.1248], ["N", 0.8333, 1.0, 0.1248], ["N", 0.6667, 0.1667, 0.1248], ["N", 0.8333, 0.5, 0.1248], ["N", 0.0, 0.8333, 0.1248], ["N", 1.0, 0.3333, 0.1248], ["Ga", 0.1667, 0.6667, 0.1667], ["Ga", 0.3333, 1.0, 0.1667], ["Ga", 0.1667, 0.1667, 0.1667], ["Ga", 0.3333, 0.5, 0.1667], ["Ga", 0.5, 0.8333, 0.1667], ["Ga", 0.5, 0.3333, 0.1667], ["Ga", 0.6667, 0.6667, 0.1667], ["Ga", 0.8333, 1.0, 0.1667], ["Ga", 0.6667, 0.1667, 0.1667], ["Ga", 0.8333, 0.5, 0.1667], ["Ga", 0.0, 0.8333, 0.1667], ["Ga", 1.0, 0.3333, 0.1667], ["N", 0.0, 0.5, 0.1803], ["N", 0.1667, 0.8333, 0.1803], ["N", 0.0, 0.0, 0.1803], ["N", 0.1667, 0.3333, 0.1803], ["N", 0.3333, 0.6667, 0.1803], ["N", 0.3333, 0.1667, 0.1803], ["N", 0.5, 0.5, 0.1803], ["N", 0.6667, 0.8333, 0.1803], ["N", 0.5, 0.0, 0.1803], ["N", 0.6667, 0.3333, 0.1803], ["N", 0.8333, 0.6667, 0.1803], ["N", 0.8333, 0.1667, 0.1803], ["Ga", 0.0, 0.5, 0.2222], ["Ga", 0.1667, 0.8333, 0.2222], ["Ga", 0.0, 0.0, 0.2222], ["Ga", 0.1667, 0.3333, 0.2222], ["Ga", 0.3333, 0.6667, 0.2222], ["Ga", 0.3333, 0.1667, 0.2222], ["Ga", 0.5, 0.5, 0.2222], ["Ga", 0.6667, 0.8333, 0.2222], ["Ga", 0.5, 0.0, 0.2222], ["Ga", 0.6667, 0.3333, 0.2222], ["Ga", 0.8333, 0.6667, 0.2222], ["Ga", 0.8333, 0.1667, 0.2222], ["N", 0.1667, 0.6667, 0.2359], ["N", 0.3333, 1.0, 0.2359], ["N", 0.1667, 0.1667, 0.2359], ["N", 0.3333, 0.5, 0.2359], ["N", 0.5, 0.8333, 0.2359], ["N", 0.5, 0.3333, 0.2359], ["N", 0.6667, 0.6667, 0.2359], ["N", 0.8333, 1.0, 0.2359], ["N", 0.6667, 0.1667, 0.2359], ["N", 0.8333, 0.5, 0.2359], ["N", 0.0, 0.8333, 0.2359], ["N", 1.0, 0.3333, 0.2359], ["H", 0.3333, 1.0, 0.2577], ["H", 0.1667, 0.1667, 0.2577], ["H", 0.3333, 0.5, 0.2577], ["H", 0.5, 0.8333, 0.2577], ["H", 0.6667, 0.6667, 0.2577], ["H", 0.6667, 0.1667, 0.2577], ["H", 0.8333, 0.5, 0.2577], ["H", 0.0, 0.8333, 0.2577], ["H", 1.0, 0.3333, 0.2577], ["O", 0.903, 0.5045, 0.8014], ["O", 0.1216, 0.6587, 0.6877], ["O", 0.7228, 0.1291, 0.9105], ["O", 0.5973, 0.6598, 0.8031], ["O", 0.4304, 0.3495, 0.9196], ["O", 0.4157, 0.8802, 0.8634], ["Ge", 0.8949, 0.0579, 0.7348], ["O", 0.5435, 0.8753, 0.9122], ["O", 0.4403, 0.3402, 0.7884], ["O", 0.2943, 0.6417, 0.9606], ["Ge", 0.3359, 0.4108, 0.9384], ["O", 0.1092, 0.4099, 0.8049], ["Ti", 0.2011, 0.1767, 0.709], ["O", 0.0949, 0.1965, 0.9083], ["O", 0.6909, 0.3507, 0.9005], ["Ge", 0.5652, 0.8752, 0.7234], ["Ge", 0.1592, 0.6722, 0.6511], ["O", 0.4967, 0.0256, 0.6357], ["Ge", 0.6551, 0.6684, 0.9495], ["Ti", 0.5519, 0.2819, 0.9263], ["Ti", 0.9769, 0.0846, 0.9364], ["O", 0.8897, 0.3743, 0.6861], ["O", 0.9025, 0.7617, 0.8898], ["O", 0.156, 0.4691, 0.7259], ["O", 0.8244, 0.943, 0.9157], ["O", 0.7881, 0.1416, 0.6403], ["O", 0.0088, 0.0818, 0.7066], ["O", 0.3135, 0.9026, 0.7155], ["O", 0.8607, 0.4583, 0.7397], ["Ti", 0.4701, 0.2072, 0.6623], ["O", 0.8595, 0.1246, 0.9591], ["O", 0.6734, 0.7834, 0.8619], ["O", 0.4833, 0.3714, 0.6691], ["O", 0.8927, 0.4491, 0.8565], ["O", 0.4282, 0.7179, 0.7336], ["O", 0.4295, 0.596, 0.6853], ["Ti", 0.8214, 0.2983, 0.888], ["O", 0.2339, 0.205, 0.7462], ["Ge", 0.5912, 0.1598, 0.8275], ["Ge", 0.1358, 0.802, 0.7079], ["O", 0.2115, 0.8527, 0.9622], ["O", 0.3359, 0.1454, 0.6374], ["O", 0.4871, 0.5299, 0.9623], ["Ge", 0.7964, 0.4818, 0.8301], ["O", 0.6713, 0.3323, 0.6416], ["Ti", 0.6734, 0.4514, 0.7293], ["O", 0.1964, 0.6394, 0.8288], ["O", 0.56, 0.0086, 0.9631], ["O", 0.1393, 0.6965, 0.9092], ["Ti", 0.9435, 0.618, 0.7677], ["Ti", 0.5286, 0.5186, 0.7748], ["O", 0.0314, 0.0024, 0.9613], ["Ge", 0.3096, 0.1772, 0.7768], ["O", 0.0551, 0.8749, 0.6876], ["Ti", 0.4708, 0.9872, 0.7808], ["O", 0.5124, 0.4981, 0.7347], ["O", 0.794, 0.6552, 0.9618], ["Ge", 0.0983, 0.34, 0.8911], ["O", 0.6301, 0.3319, 0.8263], ["Ge", 0.4496, 0.0851, 0.7195], ["O", 0.9467, 0.9434, 0.6374], ["O", 0.6231, 0.8587, 0.6375], ["Ti", 0.3427, 0.5278, 0.7275], ["Ti", 0.824, 0.4644, 0.6633], ["O", 0.7353, 0.7605, 0.6785], ["Ge", 0.7246, 0.7381, 0.8293], ["Ti", 0.2828, 0.9962, 0.9382], ["Ti", 0.9981, 0.9447, 0.7949], ["O", 0.7173, 0.5466, 0.7649], ["Ti", 0.0822, 0.8023, 0.8897], ["O", 0.4511, 0.0796, 0.9135], ["O", 0.2026, 0.3097, 0.9626], ["O", 0.2271, 0.3488, 0.6403], ["O", 0.5063, 0.5743, 0.6382], ["O", 0.1184, 0.6141, 0.7695], ["O", 0.6419, 0.0993, 0.7974], ["O", 0.0017, 0.5194, 0.6387], ["O", 0.1606, 0.9651, 0.9096], ["O", 0.6388, 0.3254, 0.9596], ["O", 0.2703, 0.3545, 0.6974], ["Ge", 0.575, 0.728, 0.6646], ["O", 0.3755, 0.0714, 0.7622], ["O", 0.7293, 0.907, 0.7334], ["O", 0.992, 0.396, 0.9107], ["O", 0.3722, 0.8123, 0.7946], ["O", 0.6609, 0.8222, 0.9628], ["O", 0.1967, 0.4445, 0.8622], ["O", 0.9568, 0.0215, 0.7656], ["O", 0.5443, 0.007, 0.7409], ["O", 0.1602, 0.819, 0.6376], ["O", 0.4112, 0.0376, 0.8194], ["O", 0.1841, 0.0776, 0.8018], ["Ti", 0.0646, 0.445, 0.8388], ["O", 0.351, 0.5274, 0.7697], ["Ti", 0.6708, 0.9851, 0.9393], ["O", 0.9477, 0.2627, 0.8655], ["Ti", 0.6277, 0.0319, 0.6581], ["O", 0.2517, 0.4777, 0.9167], ["O", 0.8652, 0.9038, 0.8219], ["O", 0.3469, 0.148, 0.9603], ["O", 0.755, 0.5137, 0.6931], ["O", 0.773, 0.6176, 0.8409], ["Ti", 0.9066, 0.8124, 0.663], ["Ge", 0.7644, 0.7929, 0.8928], ["Ge", 0.3685, 0.4381, 0.6634], ["O", 0.1527, 0.839, 0.8531], ["O", 0.558, 0.1168, 0.6866], ["O", 0.5654, 0.2681, 0.7305], ["O", 0.6525, 0.1396, 0.8606], ["O", 0.9738, 0.776, 0.7886], ["O", 0.0124, 0.5158, 0.9609], ["Ti", 0.961, 0.3879, 0.7217], ["O", 0.0247, 0.7374, 0.7367], ["O", 0.3386, 0.1339, 0.6972], ["Ti", 0.1486, 0.5725, 0.9352], ["O", 0.8844, 0.2103, 0.7352], ["Ti", 0.2962, 0.8382, 0.8348], ["Ti", 0.2329, 0.5892, 0.7899], ["Ti", 0.538, 0.0052, 0.89], ["O", 0.633, 0.6565, 0.9131], ["O", 0.8509, 0.6476, 0.6412], ["O", 0.303, 0.6627, 0.6391], ["O", 0.5669, 0.8761, 0.6859]]}, "definitions": "The barrier for holes is the channel's valence edge less the insulator's, and that for electrons is the insulator's conduction edge less the channel's. By our own rule, the glass's valence edge passes over one filled level for every 20 anions, which in oxides usually puts it 0.2 to 0.7 eV under the highest, and with nitrogen can put it further. Its conduction edge passes over up to as many empty levels that are spread over fewer than ten atoms.", "run_times": ["r²SCAN and HSE06 on the channel's crystal (4 atoms): 11 s on 16 vCPUs (Intel Xeon).", "melt, quench and vibrations of the glass with PET-MAD, 6 runs (105 atoms): 1,888 to 2,292 s each on 4 vCPUs (AMD EPYC).", "r²SCAN relaxation of the glass in the DFT code, 6 runs (105 atoms): 163 to 594 s each on 16 vCPUs (AMD EPYC, Intel Xeon).", "levels of the glass in the DFT code, once with HSE06 and twice with dielectric-dependent PBE0, 6 runs (105 atoms): 386 to 1,176 s each on 16 vCPUs (AMD EPYC, Intel Xeon).", "melt and quench of the insulator on the channel with PET-MAD, 10 runs (291 atoms): 1,417 to 1,939 s each on 16 vCPUs (AMD EPYC).", "r²SCAN relaxation of the stack in the DFT code, 10 runs (381 atoms): 364 to 1,526 s each on 16 vCPUs (AMD EPYC, Intel Xeon)."]}